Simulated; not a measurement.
{"series": "Ta adatoms on graphene, under strain", "what_changes": "the biaxial strain", "about": "These values are gathered from the members' own records, and the series may have further members that aren't given here. A pair of members is compared in the methods that have both. The methods disagree on it if two put it in opposite orders, each by more than any stated margin, and it's otherwise too close to tell if one is within that margin. Signs are counted likewise. A percentage is null where the mean size is within the margin. Agreement between methods doesn't show that they're right.", "quantities": [{"quantity": "barrier for hopping, in the easiest direction, in eV", "methods_and_checks": ["Plane-wave PAW in the DFT code. Sites and paths were searched on a learned potential that was corrected to each member's first method, and were converged in every semilocal one, while any hybrid's values are single points. A barrier for hopping is the highest saddle on the lowest route that was found from the adatom's lowest site to a copy of it, less that site's energy. On flat faces, mostly of metals, r²SCAN+rVV10's barriers have a median error of 26% against 87 measurements, which misses our mark of 20%. Only 9 of them weren't on metals."], "members": [{"member": "no strain", "note": "Its own record lists a doubt.", "r²SCAN+rVV10": 0.618}, {"member": "1.5% of biaxial tension", "note": "Its own record lists a doubt.", "r²SCAN+rVV10": 0.652}, {"member": "3% of biaxial tension", "note": "Its own record lists a doubt.", "r²SCAN+rVV10": 0.686}]}, {"quantity": "adsorption energy, in eV", "methods_and_checks": ["Plane-wave PAW in the DFT code. Sites and paths were searched on a learned potential that was corrected to each member's first method, and were converged in every semilocal one, while any hybrid's values are single points. An adsorption energy is from the clean slab and the free atom, and is negative where the atom binds. Against 26 measured adsorption energies of metal atoms, nearly all on metals, r²SCAN+rVV10's median error is 26% (0.53 eV; always guessing the measured median gives 15%), and it binds too strongly in 21. That misses our mark of 10%."], "members": [{"member": "no strain", "note": "Its own record lists a doubt.", "r²SCAN+rVV10": -1.754}, {"member": "1.5% of biaxial tension", "note": "Its own record lists a doubt.", "r²SCAN+rVV10": -1.926}, {"member": "3% of biaxial tension", "note": "Its own record lists a doubt.", "r²SCAN+rVV10": -2.101}]}]}